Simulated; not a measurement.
{"formula": "MnSnVF6", "space_group": "P-31c", "property": "lattice thermal conductivity", "of": {"temperature_K": 300}, "method": {"name": "harmonic phonons by finite displacements in r²SCAN+U", "program": "Our DFT code for the forces and phonopy 4.13 for the interpolation, with our own scripts for the force constants and sums", "known_error": "In our tests of r²SCAN, 11 of 136 crystals with a measured structure had an imaginary mode, and in 7 crystals whose lowest mode was at 20i to 73i cm⁻¹, VASP's lay within 9 cm⁻¹ of it."}, "notes": ["The values leave out spin–orbit coupling.", "The remaining notes are on the crystal's structure and ground state.", "In our tests on five chlorides and bromides, the gap in r²SCAN with a U was up to 1.5 eV too narrow. We have tested no fluoride, whose gap may be several eV too narrow.", "r²SCAN+U can choose the wrong magnetic order, or give one to a crystal that really has none."], "caution": "The crystal's structure or ground state is in some doubt; see the notes after the results.", "structure": {"cell": {"a": 5.51, "c": 10.173}, "sites": [["Mn", "2c", "1/3", "2/3", 0.25], ["Sn", "2b", 0, 0, 0], ["V", "2d", "2/3", "1/3", 0.25], ["F", "12i", 0.0049, 0.3569, 0.6395]], "relaxed_in": "r²SCAN+U (U = 1.7 eV on Mn and 1 eV on V)", "starting_structure": "a calculated one from the Alexandria database"}, "values": {"conductivity_W_per_m_K": null}, "ground_state": {"method": "r²SCAN+U", "program": "our DFT code", "energy_above_hull_meV_per_atom": 84, "magnetic_order": "ferrimagnetic", "kind_of_order_is_decided_in_this_method": false}, "notes_on_the_results": {"notes": ["No conductivity was calculated, since the Boltzmann equation needs every phonon to be real.", "There are imaginary modes at 1 of the 4 wavevectors that were calculated. The lowest calculated mode is 40i cm⁻¹ at M. It has 52% of its kinetic energy on F, 20% on Mn, 16% on Sn and 13% on V. F moves furthest. So the crystal would distort at 0 K, unless zero-point motion prevents it. Heat can make such a structure stable, which harmonic phonons can't show.", "The remaining notes are on the crystal's structure and ground state.", "The magnetic order is undecided, since the lowest states are too close to rank with confidence.", "The gap depends on the order: in r²SCAN+U and on the same k-points, another state, with opposed spins and no net moment, has a gap that is 0.11 eV wider."]}, "run_times": {"this_property": ["Our DFT code, r²SCAN+U single point, 48 runs (spin-polarised): from 13 s (18 atoms, 144 k-points) to 2.2 min (36 atoms, 72 k-points) on 16 vCPUs (AMD EPYC), summing to 58 min.", "Our DFT code, PBEsol+U single point, 2 runs (18 atoms, spin-polarised): 11 s (48 k-points) and 20 s (196 k-points) on 4 vCPUs (AMD EPYC).", "Our DFT code, PBEsol+U relaxation (18 atoms, 48 k-points, spin-polarised, 6 steps): 11 s on 16 vCPUs (AMD EPYC).", "Our DFT code, PBEsol+U single point with band energies, 3 runs (18 atoms, 196 k-points, spin-polarised): from 10 s (bands at 15 k-points) to 14 s (bands at 21 k-points) on 16 vCPUs (AMD EPYC), summing to 38 s.", "Our DFT code, PBEsol+U DFPT permittivity and Born charges with their ground state (18 atoms, 75 k-points, further k-points of its own for the field's response, spin-polarised): 33 s on 16 vCPUs (AMD EPYC).", "phonopy, phonon spectrum and thermal properties from given force constants (18 atoms): 6 s on 4 vCPUs (AMD EPYC).", "phonopy, phonon density of states from given force constants (18 atoms): 4 s on 4 vCPUs (AMD EPYC).", "Together these used 16 vCPU-hours."]}}